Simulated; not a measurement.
{"formula": "Cs2Se", "space_group": "Fdd2", "property": "band gap under pressure", "method": {"name": "r²SCAN+rVV10, from cells of slightly less and more volume with the shape and atoms relaxed, at 0 K", "program": "dft", "known_error": "In our tests of r²SCAN on nine mostly stiff crystals without moments, the gap's dE/d ln V was on average 1.0 eV from the measured one and its dE/dP 7 meV per GPa, though a soft crystal's error per GPa can be many times that."}, "notes": ["The remaining notes are on the crystal's structure and ground state.", "A real form can lie above another if it is made at high pressure or temperature. DFT can also misrank two forms, as r²SCAN puts rutile above anatase, and hcp Co above bcc.", "The gap in r²SCAN+rVV10 is typically 20 to 30% too narrow, by our tests."], "caution": "Some of these results are doubtful; see the notes after them.", "values": {"gap_slope_with_pressure_meV_per_GPa": 218, "gap_slope_with_log_volume_eV": -2.75, "least_direct_gap_slope_with_log_volume_eV": -2.71, "hydrostatic_bulk_modulus_GPa": 12.6}, "structure": {"cell": {"a": 10.823, "b": 18.83, "c": 5.422}, "sites": [["Cs", "16b", 0.0689, 0.1847, 0], ["Se", "8a", 0, 0, 0.2374]], "relaxed_in": "r²SCAN+rVV10", "starting_structure": "a calculated one from the Materials Project"}, "ground_state": {"method": "r²SCAN+rVV10", "program": "dft", "energy_above_hull_meV_per_atom": 78, "band_gap_eV": 2.31, "magnetic_order": "none"}, "notes_on_the_results": {"notes": ["With 2% less and more volume (steps of 0.02 in ln V), and the shape and atoms relaxed, the pressure changes by +0.27 and −0.24 GPa, which is a bulk modulus of 12.6 GPa. Each 1% of volume changes a by −0.06%, b by 0.70% and c by 0.35%.", "The r²SCAN+rVV10 gap changes by +56 meV when squeezed and by −54 meV when stretched, so dE/d ln V is −2.75 eV and dE/dP is 217.9 meV per GPa.", "The least direct gap changes by +55 meV when squeezed and by −54 meV when stretched, so its dE/d ln V is −2.71 eV and its dE/dP is 214.2 meV per GPa.", "A small strain leads to a lower energy, so the structure may be unstable, and these results are for it with its symmetry kept.", "The remaining notes are on the crystal's structure and ground state.", "The crystal lies 78 meV per atom above another structure of this formula, one from the Materials Project in space group Pnma."]}, "run_times": {"this_property": ["r²SCAN+rVV10 relaxation in a fixed cell, 6 runs (6 atoms, 160 k-points): from 9 s (1 step) to 17 s (3 steps) on 16 vCPUs (AMD EPYC), summing to 70 s.", "r²SCAN+rVV10 single point with band energies, 3 runs (6 atoms, 48 k-points, bands at 46 k-points): 13 to 14 s each on 4 vCPUs (AMD EPYC), summing to 41 s.", "Together these used 21 vCPU-minutes."]}}